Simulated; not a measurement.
{"formula": "CuPtCrO6", "space_group": "C2/c", "property": "Bader charges", "method": {"name": "r²SCAN+U (U = 3 eV on Cu and 1 eV on Cr), with Bader's analysis of the density", "program": "our DFT code", "known_error": "In our tests on over 100 crystals, our DFT code's and VASP's mean charges of an element differed by 0.01 e in the median, and by about 0.3 e at most, in perchlorates, where our DFT code's match a calculation with all the electrons."}, "notes": ["Sites are numbered by element in the order of the structure's list, and are given only where an element's atoms differ by 0.05 e or more.", "A Bader charge is not an oxidation state: in a salt it's usually smaller, and in an alloy it also counts how the atoms share the space.", "Our own script averages the atoms' charges, and gives any maximum of the density on a bond between two like atoms of a non-metal or metalloid to those atoms.", "Electrons between the atoms, as in an electride, count as an atom's unless the density has a maximum there.", "The values leave out spin–orbit coupling.", "The remaining notes are on the crystal's structure and ground state.", "r²SCAN+U can choose the wrong magnetic order, or give one to a crystal that really has none.", "With a U, an order of the d orbitals can distort a crystal far more than it really does."], "caution": "The crystal's structure or ground state is in some doubt; see the notes after the results.", "values": {"mean_charges_e": {"Cu": 1.35, "Pt": 1.83, "Cr": 2.09, "O": -0.88}, "charges_of_unlike_sites_e": {"O1": -0.83, "O2": -0.9, "O3": -0.91}, "mean_basin_volumes_Å3": {"Cu": 8.9, "Pt": 11.6, "Cr": 6.5, "O": 10.8}}, "structure": {"cell": {"a": 5.085, "b": 8.504, "c": 8.499, "beta": 92.91}, "sites": [["Cu", "4a", 0, 0, 0], ["Pt", "4e", 0, 0.3314, 0.25], ["Cr", "4e", 0, 0.6675, 0.25], ["O", "8f", 0.1337, 0.4946, 0.6271], ["O", "8f", 0.1595, 0.1783, 0.6284], ["O", "8f", 0.1758, 0.1699, 0.1267]], "relaxed_in": "r²SCAN+U (U = 3 eV on Cu and 1 eV on Cr)", "starting_structure": "a calculated one from the Alexandria database"}, "ground_state": {"method": "r²SCAN+U", "program": "our DFT code", "energy_above_hull_meV_per_atom": 175, "magnetic_order": "ferrimagnetic"}, "notes_on_the_results": {"notes": ["The remaining notes are on the crystal's structure and ground state.", "The crystal's relaxation began in space group P-31c with 18 atoms in the primitive cell, and didn't keep that symmetry.", "The crystal comes out as a metal with its U, which suits insulators: a U favours moments, and an order of charges or orbitals that would open a gap can be missed."]}, "run_times": {"this_property": ["Our DFT code, r²SCAN+U single point with Bader charges (18 atoms, 500 k-points, spin-polarised): 93 s on 16 vCPUs (Intel Xeon)."]}}